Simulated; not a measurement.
{"formula": "AgPSe3", "space_group": "C2/m", "property": "Seebeck coefficient against doping and temperature", "of": {"carriers": "electrons"}, "method": {"name": "Boltzmann equation at a constant relaxation time, on HSE06's bands with spin–orbit coupling", "program": "The DFT code and BoltzTraP2 26.3.1", "known_error": "In our tests on 16 doped crystals with gaps under 1 eV in r²SCAN, it missed 66 measured coefficients by 20 μV/K in the median, and nine in ten by under 70. Our tests had bands that were fitted to HSE06's levels at fewer k-points."}, "notes": ["Each mass is that of one parabolic band with as many electrons and the same conductivity or Seebeck coefficient.", "The values without an axis are for grains of all orientations side by side. In so low a symmetry the axes are the conductivity's principal ones, which are found anew at each doping and temperature.", "While one sign of carrier conducts, the coefficient depends on how the relaxation time changes with energy, and not on its length. The second set of values has scattering in proportion to the density of states, which in doped crystals missed measurements by more, nearly always falling short, and sometimes had the wrong sign.", "Doping only moves the Fermi level in the static crystal's bands, which is crude at 10²¹ per cm³. Phonon drag and polarons are left out, and whether the crystal can be so doped or so heated isn't calculated.", "The remaining notes are on the crystal's structure and ground state.", "r²SCAN+rVV10 puts Cu's and Ag's filled d levels too high, so such a compound's gap is typically 0.6 to 1.1 eV too narrow, and can close."], "structure": {"cell": {"a": 12.088, "b": 7.108, "c": 6.92, "beta": 127.87}, "sites": [["Ag", "4g", 0, 0.2142, 0], ["P", "4i", 0.1586, 0, 0.7263], ["Se", "4h", 0, 0.2378, 0.5], ["Se", "4i", 0.2187, 0, 0.0979], ["Se", "4i", 0.3235, 0, 0.6895]], "relaxed_in": "r²SCAN+rVV10", "starting_structure": "a calculated one, made by putting other elements into a structure from the Materials Project or the Crystallography Open Database and relaxing it with the learned potential PET-OMat"}, "values": {"net_doping_per_cm3": [1e+18, 1e+19, 1e+20, 1e+21], "seebeck_coefficient_microvolt_per_K": {"300 K": [-534, -340, -176, -76], "600 K": [-671, -474, -284, -121], "900 K": [-726, -529, -334, -147]}, "seebeck_coefficient_with_scattering_by_density_of_states_microvolt_per_K": {"300 K": [-444, -250, -84, -40], "600 K": [-567, -370, -186, -75], "900 K": [-646, -449, -258, -112]}, "seebeck_coefficient_by_axis_microvolt_per_K": {"best conducting": {"300 K": [-536, -342, -182, -86], "600 K": [-686, -488, -300, -134], "900 K": [-742, -545, -349, -160]}, "second": {"300 K": [-532, -337, -164, -53], "600 K": [-644, -446, -255, -93], "900 K": [-696, -499, -303, -120]}, "third": {"300 K": [-532, -338, -180, -70], "600 K": [-668, -471, -280, -105], "900 K": [-709, -515, -318, -123]}}, "conductivity_over_relaxation_time_1e18_per_ohm_m_s": {"300 K": [0.039, 0.38, 3.4, 27], "600 K": [0.03, 0.3, 2.9, 25], "900 K": [0.026, 0.25, 2.5, 22]}, "conductivity_over_relaxation_time_by_axis_1e18_per_ohm_m_s": {"best conducting": {"300 K": [0.062, 0.61, 5.5, 50], "600 K": [0.052, 0.51, 5.0, 47], "900 K": [0.047, 0.47, 4.7, 44]}, "second": {"300 K": [0.038, 0.37, 3.4, 19], "600 K": [0.026, 0.25, 2.4, 16], "900 K": [0.019, 0.19, 1.8, 14]}, "third": {"300 K": [0.016, 0.16, 1.4, 11], "600 K": [0.013, 0.13, 1.2, 9.8], "900 K": [0.01, 0.1, 1.0, 8.3]}}, "undoped_seebeck_coefficient_microvolt_per_K": {"900 K": -29}, "undoped_seebeck_coefficient_with_scattering_by_density_of_states_microvolt_per_K": {"900 K": -356}, "undoped_seebeck_coefficient_by_axis_microvolt_per_K": {"best conducting": {"900 K": -242}, "second": {"900 K": -5}, "third": {"900 K": 407}}, "undoped_conductivity_over_relaxation_time_1e18_per_ohm_m_s": {"900 K": 0.0014}, "undoped_conductivity_over_relaxation_time_by_axis_1e18_per_ohm_m_s": {"best conducting": {"900 K": 0.0022}, "second": {"900 K": 0.0011}, "third": {"900 K": 0.001}}, "undoped_carriers_of_each_sign_per_cm3": {"900 K": 2.9e+16}, "fermi_level_above_the_conduction_band_bottom_eV": {"300 K": [-0.09, -0.03, 0.04, 0.17], "600 K": [-0.26, -0.14, -0.01, 0.15], "900 K": [-0.45, -0.28, -0.09, 0.13]}, "conductivity_mass_in_electron_masses": {"300 K": [0.73, 0.74, 0.83, 1.1], "600 K": [0.94, 0.95, 0.98, 1.1], "900 K": [1.1, 1.1, 1.1, 1.3]}, "seebeck_mass_in_electron_masses": {"300 K": [1.4, 1.4, 1.7, 2.6], "600 K": [2.0, 2.0, 2.1, 2.3], "900 K": [2.0, 2.0, 2.1, 2.0]}, "highest_power_factor_over_relaxation_time_1e10_W_per_m_K2_s": {"300 K": 17, "600 K": 38, "900 K": 49}, "doping_at_that_power_factor_per_cm3": {"300 K": 7e+20, "600 K": 7e+20, "900 K": 7e+20}, "seebeck_coefficient_at_that_power_factor_microvolt_per_K": {"300 K": -96, "600 K": -150, "900 K": -175}, "with_a_coefficient_of_at_least_100_microvolt_per_K": {"highest_power_factor_over_relaxation_time_1e10_W_per_m_K2_s": {"300 K": 17}, "doping_at_that_power_factor_per_cm3": {"300 K": 6e+20}, "seebeck_coefficient_at_that_power_factor_microvolt_per_K": {"300 K": -101}}, "gap_of_these_bands_eV": 1.53}, "ground_state": {"method": "r²SCAN+rVV10", "program": "dft", "energy_above_hull_meV_per_atom": 15, "magnetic_order": "none"}, "notes_on_the_results": {"notes": ["HSE06's levels were calculated at every k-point. A rough fit to them, from r²SCAN's bands, served only to choose the first of those k-points.", "The bands have a gap of 1.53 eV, against a gap of 1.00 eV in r²SCAN with spin–orbit coupling.", "Within 0.3 eV of their bottom, the conduction bands have minima at a point near k = (0.72, 0, −0.22) (2 valleys). Here k is in the reciprocal axes of the conventional cell. Valleys with a barrier of under 15 meV between them count as one. Where two bands cross, the interpolation can make the crossing look like a valley.", "The sums count the calculated bands' states within 1.2 eV of the band edges, with BoltzTraP2's limit on the Fermi function's argument (fd._FD_XMAX) set to 60. For the second set, our script finds the mean squared velocity at each energy in bins of 0.005 meV, on up to eight randomly shifted k-meshes.", "BoltzTraP2 interpolated the bands from 414 k-points that symmetry leaves distinct, and misses further points near the edges by about 3 meV. As a check, the sums were repeated with those further points in the interpolation, with other random shifts. That changes the given tables of Seebeck coefficients and conductivities by 2% or less, with a coefficient's size taken as at least 86 μV/K and at most 500.", "The undoped values hang on the gap, and the coefficient above all on the assumption that electrons and holes have the same relaxation time. At 900 K they hold only for a perfect crystal, since a real one's defects can outnumber so few carriers. At 300 and 600 K so few carriers cross the gap that they aren't given.", "The highest power factor is sought among the dopings of 10¹⁷ to 10²¹ per cm³ that give the coefficient the carriers' own sign, and leave the Fermi level within 0.5 eV of the gap. At 300 K its coefficient is under 100 μV/K in size, so the carriers' own conduction of heat would leave a poor thermoelectric."]}, "run_times": {"this_property": ["r²SCAN single point, 2 runs (10 atoms): 8 s (48 k-points) and 17 s (189 k-points) on 4 vCPUs (AMD EPYC).", "r²SCAN single point with band energies, 3 runs (10 atoms, 48 k-points): from 14 s (bands at 30 k-points) to 19 s (bands at 70 k-points) on 4 vCPUs (AMD EPYC), summing to 48 s.", "r²SCAN+SOC single point with band energies, 8 runs (10 atoms, 48 k-points): from 9 s (bands at 10 k-points) to 38 s (bands at 55 k-points) on 16 vCPUs, summing to 3.0 min.", "Gaussian-process model of a hybrid's correction to the bands, 4 runs: 1 to 3 s each on 4 vCPUs (Intel Xeon), summing to 7 s.", "HSE06+SOC single point with band energies, 3 runs (10 atoms, 16 k-points, light settings): from 55 s (bands at 12 k-points) to 1.9 min (bands at 18 k-points) on 16 vCPUs (AMD EPYC), summing to 3.9 min.", "HSE06+SOC single point with band energies, 6 runs (10 atoms, 16 k-points, light settings): from 7.5 min (bands at 25 k-points) to 32 min (bands at 96 k-points) on 16 vCPUs (Intel Xeon), summing to 2.2 h.", "BoltzTraP2, band interpolation and Boltzmann transport, 2 runs (10 atoms, 7 bands): 22 s (414 irreducible k-points) and 28 s (454 irreducible k-points) on 4 vCPUs (Intel Xeon).", "BoltzTraP2, band interpolation and search for valleys (10 atoms, 7 bands, 414 irreducible k-points): 8 s on 4 vCPUs (Intel Xeon).", "Together these used 37 vCPU-hours."]}}